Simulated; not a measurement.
{"formula": "SrRhOsO6", "space_group": "P312", "property": "relaxed structure and formation energy", "method": {"name": "r²SCAN", "program": "dft", "known_error": "On oxides and halides in our tests, it missed measured formation enthalpies by 0.07 eV per atom and volumes by 1% on average. Its competing phases and elements may have used any of our builds. Put on one zero, their energies agreed within 0.13 meV per atom in nine of ten, but about one magnetic run in fifty ended in another state."}, "notes": ["A learned potential took the relaxation's first steps, and DFT finished it. No distortion of lower symmetry was looked for, except any that an order of spins or orbitals brings, so the crystal may be unstable against one.", "The values with spin–orbit coupling rest on a further run, with no atom moved and the spins started along c. All the others leave it out.", "The hull is built from a list of measured and predicted phases of these elements, in the same method. Most of those were relaxed by a learned potential and then loosely by DFT, which in a few left the potential's cell as it was.", "In our tests the cohesive energies of 22 transition metals missed by 0.4 eV per atom on average, and a compound carries its elements' errors in proportion.", "The formation energy is relative to fcc Sr (ferromagnetic in r²SCAN, unlike the real metal; the moments lower that metal by about 8 meV per Sr atom), fcc Rh, hcp Os and O₂ molecules.", "Our list of phases has no other structure of this formula, so none was compared.", "Its gap is called direct or indirect in the zone of the magnetic cell, which is twice as large as the crystal's primitive cell and folds its bands.", "Its two gaps alone don't show whether spin–orbit coupling has inverted the bands.", "With spin–orbit coupling a gap in r²SCAN is usually too narrow, unless the bands are inverted, so it needn't be nearer the real one than the gap without.", "The magnetic orders were compared without spin–orbit coupling, which is strong on Os, and can change which is lowest.", "r²SCAN can choose the wrong magnetic order, or give one to a crystal that really has none."], "caution": "Some of these results are doubtful; see the notes after them.", "structure": {"cell": {"a": 5.259, "c": 5.188}, "sites": [["Sr", "1a", 0, 0, 0], ["Rh", "1d", "1/3", "2/3", 0.5], ["Os", "1f", "2/3", "1/3", 0.5], ["O", "6l", 0.3905, 0.0122, 0.2976]], "relaxed_in": "r²SCAN", "before_relaxation": {"source": "a calculated one from the Alexandria database", "space_group": "P312", "cell": {"a": 5.332, "c": 5.24}, "sites": [["Sr", "1a", 0, 0, 0], ["Rh", "1d", "1/3", "2/3", 0.5], ["Os", "1f", "2/3", "1/3", 0.5], ["O", "6l", 0.3897, 0.0121, 0.2973]]}}, "values": {"formation_energy_eV_per_atom": -1.581, "energy_above_hull_meV_per_atom": 13, "cohesive_energy_eV_per_atom": 5.18, "band_gap_eV": 0.37, "gap_is_direct": true, "least_direct_gap_eV": 0.37, "density_g_per_cm3": 6.37, "volume_Å3_per_atom": 13.8, "magnetic_order": "antiferromagnetic", "kind_of_order_is_decided_in_this_method": true, "net_moment_μB_per_formula_unit": 0.0, "formation_energy_with_spin_orbit_eV_per_atom": -1.587, "band_gap_with_spin_orbit_eV": 0.24, "dimensions_of_bonding": 3, "is_polar": false, "nearest_neighbours_Å": {"Os–O": 1.9, "Rh–O": 1.99, "Sr–O": 2.54}, "neighbours": {"Sr": "6 O at 2.54 Å [SrO₆ octahedron, angles 87 to 95°]", "Rh": "6 O at 1.99 Å [RhO₆ octahedron, angles 75 to 97°]", "Os": "6 O at 1.90 Å [OsO₆ octahedron, angles 79 to 97°]", "O": "1 Os at 1.90 Å, 1 Rh at 1.99 Å (Os–O–Rh 103°) and 1 Sr at 2.54 Å"}, "shortest_distances_of_other_pairs_Å": {"Rh–Os": 3.04, "Sr–Rh": 3.99, "Sr–Os": 3.99}, "lowest_mixture_of_other_formulas": [{"formula": "Sr7Os4O19", "space_group": "C2/m", "share_of_atoms": 0.333, "formation_energy_eV_per_atom": -2.215, "structure_is_from": "OQMD"}, {"formula": "Rh2OsO6", "space_group": "P4_2/mnm", "share_of_atoms": 0.3, "formation_energy_eV_per_atom": -1.095, "structure_is_from": "Alexandria"}, {"formula": "SrOsO5", "space_group": "Pbcm", "share_of_atoms": 0.233, "formation_energy_eV_per_atom": -1.712, "structure_is_from": "our own calculations"}, {"formula": "RhO2", "space_group": "P4_2/mnm", "share_of_atoms": 0.133, "formation_energy_eV_per_atom": -0.956, "structure_is_from": "the Materials Project"}], "energy_above_that_mixture_meV_per_atom": 13}, "notes_on_the_results": {"notes": ["Through its 6 O, Sr shares corners with 6 Rh and 6 Os. Through its 6 O, Rh shares edges with 3 Os, and corners with 6 Sr. Through its 6 O, Os shares edges with 3 Rh, and corners with 6 Sr.", "Without a U, the gap in r²SCAN of a compound with moments on an open d shell can be several times too narrow."]}, "run_times": {"relaxation_and_ground_state": ["The learned potential PET-MAD, first guess at the structure, which DFT may not use (9 atoms): 10 s on 4 vCPUs (AMD EPYC).", "r²SCAN single point, 9 runs: from 13 s (9 atoms, 150 k-points, light settings) to 40 s (9 atoms, 392 k-points, spin-polarised) on 4 vCPUs (Intel Xeon), summing to 3.9 min.", "r²SCAN single point, 4 runs (spin-polarised): from 18 s to 36 s (both of those: 18 atoms, 96 k-points, light settings) on 16 vCPUs, summing to 95 s.", "r²SCAN relaxation (9 atoms, 150 k-points, spin-polarised, 6 steps): 22 s on 16 vCPUs (Intel Xeon).", "r²SCAN single point with band energies, 2 runs (18 atoms, 196 k-points, spin-polarised): 24 s (bands at 9 k-points) and 39 s (bands at 73 k-points) on 16 vCPUs (Intel Xeon).", "r²SCAN single point with band energies (18 atoms, 75 k-points, bands at 9 k-points, spin-polarised): 34 s on 4 vCPUs (Intel Xeon).", "r²SCAN+SOC single point with band energies, 2 runs (18 atoms, 75 k-points): 11 s (bands at 9 k-points) and 43 s (with a search for the band edges over many further k-points) on 16 vCPUs.", "Together these used 81 vCPU-minutes."]}}